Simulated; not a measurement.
{"material": "amorphous SiO₂/largely crystalline HfO₂ with an oxide layer of 75% Ga and 25% Al", "family": "dipole layers between amorphous silica and largely crystalline hafnia", "design": {"dopant": "Al", "codopant": "Ga", "share": 75}, "added_cations_1e14_per_cm2": {"Al": 1.81, "Ga": 5.44}, "method": "Learned potentials made this structure. NEP89 quenched the two films, and PET-MAD relaxed them, and then, with every mass set to 25 u, melted the middle of the stack at 5000 K, held it at 3200 K for 4.5 ps, cooled it to 1400 K in 9 ps and then to 100 K, and relaxed it. r²SCAN at 500 eV (PAW, Γ point, dipole correction) then relaxed it for up to 12 steps, towards 0.12 eV/Å. Atoms tagged 0 stayed where the potentials put them, and those tagged 2 moved as one body. The undoped stacks' and crystalline oxides' values were calculated beforehand in the DFT code, with the same PAW files. A threshold shift is the vacuum step of a blank, which is the same stack with a layer of HfO₂, less this stack's.", "check_against_measurements": "This method missed its check: for six elements, differences between mean shifts were 0.32 V off, where 0.25 was allowed and predicting no change gives 0.44. That supports a large change's direction, and not its size. The other quantities are unchecked. Measured with Al alone, in other stacks: +40 mV for each 10¹⁴/cm² (Suarez-Segovia et al., IEEE Electron Device Letters), and +0.12 V for 0.56 nm of its oxide (Zheng et al., IEEE Transactions on Electron Devices, 2022). No measured shift was compared for Ga.", "limits": "There is no silicon channel, gate metal or fixed charge, and the layer was put at the interface by hand. The potentials have no explicit long-range electrostatics. PET-MAD's energies favour large dipoles more than r²SCAN's do, so it probably exaggerates differences between layers. The slab's free faces can set its gap. The melt's height is fixed by an assumed volume for each oxide, which the added thickness mostly repeats.", "note": "This is one small glass. Its step scatters from glass to glass by 0.6 to 1.2 V, depending on the layer, so only the mean of many is a prediction. A state's shares are as the DFT code divides it among the atoms, and another division would give other shares.", "zero_of_the_shifts": "The blank only adds HfO₂ to HfO₂, which should shift nothing, yet its vacuum step lies 0.26 ± 0.05 V from that of the stack with no layer, for an unknown cause. So the zero of these shifts is unsure by about that much, and those from the blank were mostly more negative than the measured ones.", "threshold_shift_of_all_cells_V": {"mean": 0.098, "standard_error": 0.073, "cells": 128, "mean_from_the_stack_with_no_layer": 0.363}, "r2SCAN": {"vacuum_step_hafnia_less_silica_eV": -2.013, "slab_gap_eV": 4.161, "highest_filled_state_shares": {"O": 0.94, "Si": 0.01, "Hf": 0.01, "Ga": 0.02, "Al": 0.02}, "lowest_empty_state_shares": {"O": 0.4, "Si": 0.0, "Hf": 0.56, "Ga": 0.03, "Al": 0.0}, "threshold_shift_V": 0.784, "largest_force_left_eV_per_angstrom": 0.101, "dopants": {"Al": {"effective_coordination_number": 3.78, "oxygen_bond_angstrom": 1.799, "share_of_its_oxygens_on_Si": 0.12, "share_of_its_oxygens_on_Hf": 0.75}, "Ga": {"effective_coordination_number": 4.01, "oxygen_bond_angstrom": 1.881, "share_of_its_oxygens_on_Si": 0.43, "share_of_its_oxygens_on_Hf": 0.61}}, "Si_O_Si_bridges": 42, "oxygens_on_one_Si": 12, "O_O_bonds": 0}, "structure_from_the_learned_potentials": {"cell_angstrom": [10.5, 10.5, 29.0], "elements": "O Si O O Si Si O O O O O Si O Si O Si O O Si O O O O Si Si O Si O Si O Si O O O Si Si O O Si O O O Si O Si O Si Si Si O O O Si Si O O O Si O O O O O O O Si O O O O O O O O O Hf Hf O O O O O O O O Hf O O O O O O O Hf O O O O O O Hf Hf O O O O Hf O Hf Hf O O O Hf Hf O O O O Hf O O O Hf O Hf O O O Hf Hf Hf O Hf O Hf O Hf Hf Hf Hf O O Hf O Ga O Ga Al Ga Al O O O O Ga Ga O O O O O O Ga", "tags": "10000011001001100010110110111100101010111001000100110000111000100000101021221112222212211222121221111221111112211112122111212222222222111122111111111111111111111111", "positions_angstrom": [[8.419, 9.305, 9.87], [5.124, 1.172, 6.48], [5.323, 3.706, 8.818], [8.865, 1.651, 6.183], [7.66, 2.62, 6.702], [10.136, 1.412, 7.153], [2.012, 3.955, 12.688], [3.657, 10.472, 10.941], [8.237, 4.099, 6.45], [4.528, 6.225, 8.824], [9.77, 0.023, 12.127], [8.641, 9.618, 8.31], [7.549, 8.554, 5.458], [3.298, 0.307, 12.495], [0.569, 10.224, 14.768], [0.167, 6.698, 8.844], [8.772, 8.165, 7.608], [3.753, 8.69, 9.285], [2.774, 9.9, 9.688], [9.89, 0.076, 8.031], [8.92, 3.013, 10.75], [4.605, 1.198, 12.849], [0.75, 8.021, 8.048], [8.528, 6.278, 12.848], [0.655, 0.324, 11.364], [2.434, 0.303, 8.344], [7.356, 8.554, 10.869], [8.054, 7.347, 11.727], [2.031, 4.578, 11.163], [3.299, 4.294, 10.213], [5.025, 7.752, 8.869], [9.002, 6.321, 5.64], [5.914, 2.0, 10.611], [10.246, 2.674, 8.182], [2.156, 9.918, 15.137], [6.013, 2.256, 9.015], [3.328, 8.708, 18.701], [3.163, 4.462, 7.421], [10.268, 2.833, 9.858], [1.956, 6.194, 11.474], [6.836, 9.699, 11.866], [3.552, 1.296, 6.1], [1.809, 5.321, 7.118], [1.789, 0.931, 12.391], [9.44, 5.14, 6.668], [1.423, 5.681, 8.672], [2.34, 0.419, 6.734], [0.549, 6.924, 11.775], [8.935, 7.883, 6.0], [7.305, 10.165, 7.586], [1.351, 9.612, 10.472], [2.253, 8.502, 15.922], [4.047, 4.688, 8.813], [1.264, 8.144, 6.499], [5.156, 1.198, 8.118], [0.493, 4.634, 6.398], [6.178, 7.906, 9.983], [5.637, 2.277, 12.201], [0.461, 1.453, 10.255], [9.471, 5.82, 8.146], [0.996, 1.225, 6.328], [10.416, 8.448, 5.595], [10.124, 5.765, 12.556], [2.024, 6.709, 6.252], [6.22, 2.295, 5.99], [6.49, 9.203, 6.537], [7.465, 2.416, 8.306], [5.609, 8.139, 7.393], [10.334, 7.136, 10.335], [2.268, 9.375, 6.212], [0.716, 4.028, 10.4], [5.518, 10.246, 5.803], [4.475, 5.017, 23.492], [3.014, 6.02, 18.185], [6.959, 10.266, 21.724], [8.434, 3.266, 23.111], [9.822, 6.58, 19.426], [8.451, 6.812, 17.982], [3.116, 9.839, 13.802], [1.709, 3.263, 21.725], [4.477, 8.515, 23.488], [6.956, 3.267, 21.728], [9.681, 3.274, 21.524], [4.477, 1.516, 23.489], [0.012, 8.47, 19.891], [5.844, 5.017, 22.018], [4.434, 10.268, 21.531], [0.217, 5.308, 15.445], [2.642, 3.36, 18.012], [1.709, 6.762, 21.727], [2.035, 1.511, 23.539], [9.729, 1.518, 23.477], [8.112, 3.006, 18.025], [0.596, 5.013, 22.01], [8.699, 7.13, 14.23], [7.289, 8.517, 23.54], [2.034, 5.01, 23.54], [2.386, 4.199, 15.164], [5.621, 8.579, 19.888], [0.437, 4.98, 19.93], [9.353, 6.673, 16.188], [0.599, 8.512, 22.008], [4.43, 6.768, 21.533], [5.362, 4.933, 19.798], [5.825, 0.612, 17.608], [5.709, 1.579, 19.892], [9.275, 0.113, 16.078], [10.467, 3.999, 17.638], [7.006, 5.069, 18.12], [0.599, 1.512, 22.007], [7.29, 1.515, 23.538], [5.777, 6.566, 17.819], [7.733, 1.8, 15.861], [9.879, 10.397, 19.432], [4.364, 3.124, 19.248], [2.035, 8.514, 23.539], [7.998, 4.987, 16.254], [6.958, 6.766, 21.729], [1.712, 10.263, 21.722], [1.729, 4.974, 17.107], [0.587, 6.837, 17.658], [3.278, 1.211, 19.093], [9.728, 5.018, 23.484], [9.568, 3.325, 19.46], [9.729, 8.514, 23.48], [8.435, 6.764, 23.112], [4.429, 3.271, 21.534], [9.682, 6.767, 21.523], [7.287, 5.016, 23.542], [3.18, 3.262, 23.118], [8.435, 10.264, 23.109], [5.846, 1.515, 22.017], [9.685, 10.266, 21.523], [3.181, 10.262, 23.115], [8.552, 1.479, 19.971], [9.147, 3.314, 16.09], [0.526, 1.637, 19.63], [4.491, 6.886, 19.208], [3.181, 6.762, 23.118], [5.847, 8.516, 22.017], [4.654, 10.236, 19.221], [10.421, 1.72, 16.566], [8.341, 4.999, 19.676], [1.735, 1.465, 17.723], [0.836, 10.074, 17.989], [8.008, 0.296, 12.664], [7.225, 2.022, 12.798], [1.758, 8.421, 17.671], [5.95, 2.023, 16.416], [9.903, 8.882, 13.985], [0.862, 4.35, 14.021], [0.564, 8.152, 12.789], [4.968, 3.662, 12.721], [2.591, 0.634, 16.162], [4.773, 2.46, 15.305], [8.6, 3.38, 12.513], [3.851, 3.483, 14.195], [8.43, 10.076, 14.3], [7.704, 4.92, 12.878], [5.64, 3.354, 17.718], [8.496, 10.397, 17.959], [9.832, 3.3, 14.003], [9.648, 8.611, 16.022], [7.285, 1.337, 18.662]]}, "structure_after_r2SCAN": {"cell_angstrom": [10.5, 10.5, 29.0], "elements": "O Si O O Si Si O O O O O Si O Si O Si O O Si O O O O Si Si O Si O Si O Si O O O Si Si O O Si O O O Si O Si O Si Si Si O O O Si Si O O O Si O O O O O O O Si O O O O O O O O O Hf Hf O O O O O O O O Hf O O O O O O O Hf O O O O O O Hf Hf O O O O Hf O Hf Hf O O O Hf Hf O O O O Hf O O O Hf O Hf O O O Hf Hf Hf O Hf O Hf O Hf Hf Hf Hf O O Hf O Ga O Ga Al Ga Al O O O O Ga Ga O O O O O O Ga", "tags": "10000011001001100010110110111100101010111001000100110000111000100000101021221112222212211222121221111221111112211112122111212222222222111122111111111111111111111111", "positions_angstrom": [[8.427, 9.299, 9.872], [5.124, 1.172, 6.48], [5.323, 3.706, 8.818], [8.865, 1.651, 6.183], [7.66, 2.62, 6.702], [10.136, 1.412, 7.153], [2.131, 3.885, 12.596], [3.741, 10.606, 10.82], [8.237, 4.099, 6.45], [4.528, 6.225, 8.824], [9.858, -0.066, 12.111], [8.641, 9.618, 8.31], [7.549, 8.554, 5.458], [3.385, 0.35, 12.379], [0.794, 10.18, 14.636], [0.167, 6.698, 8.844], [8.772, 8.165, 7.608], [3.753, 8.69, 9.285], [2.82, 9.924, 9.661], [9.89, 0.076, 8.031], [8.938, 2.975, 10.727], [4.632, 1.29, 12.804], [0.75, 8.021, 8.048], [8.587, 6.239, 12.782], [0.727, 0.308, 11.344], [2.434, 0.303, 8.344], [7.37, 8.529, 10.86], [8.054, 7.288, 11.674], [2.062, 4.529, 11.104], [3.321, 4.225, 10.178], [5.025, 7.752, 8.869], [9.002, 6.321, 5.64], [6.008, 1.964, 10.594], [10.246, 2.674, 8.182], [2.385, 9.843, 14.955], [6.013, 2.256, 9.015], [3.672, 8.648, 18.5], [3.163, 4.462, 7.421], [10.285, 2.8, 9.842], [2.01, 6.139, 11.404], [6.885, 9.658, 11.896], [3.552, 1.296, 6.1], [1.809, 5.321, 7.118], [1.864, 0.948, 12.347], [9.44, 5.14, 6.668], [1.423, 5.681, 8.672], [2.34, 0.419, 6.734], [0.617, 6.87, 11.723], [8.935, 7.883, 6.0], [7.305, 10.165, 7.586], [1.444, 9.595, 10.492], [2.534, 8.439, 15.74], [4.047, 4.688, 8.813], [1.264, 8.144, 6.499], [5.156, 1.198, 8.118], [0.493, 4.634, 6.398], [6.17, 7.919, 9.983], [5.76, 2.286, 12.164], [0.476, 1.419, 10.234], [9.471, 5.82, 8.146], [0.996, 1.225, 6.328], [10.416, 8.448, 5.595], [10.153, 5.726, 12.436], [2.024, 6.709, 6.252], [6.22, 2.295, 5.99], [6.49, 9.203, 6.537], [7.465, 2.416, 8.306], [5.609, 8.139, 7.393], [10.366, 7.169, 10.325], [2.268, 9.375, 6.212], [0.729, 3.995, 10.373], [5.518, 10.246, 5.803], [4.868, 4.944, 23.27], [3.33, 5.986, 17.989], [7.353, 10.193, 21.502], [8.828, 3.193, 22.889], [10.182, 6.502, 19.222], [8.754, 6.752, 17.837], [3.278, 9.76, 13.581], [2.103, 3.19, 21.503], [4.871, 8.442, 23.266], [7.35, 3.194, 21.506], [10.075, 3.202, 21.302], [4.871, 1.443, 23.267], [0.421, 8.395, 19.674], [6.238, 4.944, 21.797], [4.828, 10.195, 21.31], [0.49, 5.282, 15.272], [2.945, 3.311, 17.869], [2.103, 6.69, 21.506], [2.428, 1.438, 23.317], [10.123, 1.445, 23.255], [8.412, 2.94, 17.879], [0.99, 4.94, 21.788], [8.826, 7.102, 14.146], [7.682, 8.444, 23.318], [2.428, 4.938, 23.318], [2.608, 4.041, 15.07], [5.996, 8.505, 19.664], [0.825, 4.915, 19.711], [9.61, 6.623, 16.024], [0.993, 8.439, 21.786], [4.824, 6.695, 21.311], [5.734, 4.874, 19.594], [6.172, 0.528, 17.415], [6.073, 1.5, 19.687], [9.586, 0.06, 15.946], [10.746, 3.983, 17.461], [7.33, 5.013, 17.97], [0.993, 1.439, 21.785], [7.684, 1.442, 23.316], [6.096, 6.496, 17.6], [8.032, 1.742, 15.721], [10.253, 10.325, 19.235], [4.694, 3.048, 19.05], [2.428, 8.441, 23.317], [8.288, 4.92, 16.106], [7.352, 6.693, 21.507], [2.106, 10.191, 21.5], [2.022, 4.918, 16.957], [0.9, 6.779, 17.468], [3.652, 1.137, 18.848], [10.121, 4.946, 23.262], [9.915, 3.248, 19.261], [10.123, 8.442, 23.258], [8.829, 6.691, 22.89], [4.823, 3.198, 21.312], [10.076, 6.694, 21.301], [7.681, 4.943, 23.32], [3.574, 3.189, 22.896], [8.829, 10.192, 22.887], [6.24, 1.442, 21.795], [10.079, 10.194, 21.301], [3.575, 10.189, 22.893], [8.924, 1.406, 19.787], [9.413, 3.253, 15.952], [0.898, 1.562, 19.432], [4.836, 6.825, 18.993], [3.575, 6.689, 22.896], [6.241, 8.444, 21.795], [5.016, 10.151, 19.001], [10.724, 1.685, 16.451], [8.711, 4.922, 19.503], [2.085, 1.405, 17.515], [1.18, 10.013, 17.777], [8.093, 0.243, 12.649], [7.322, 1.975, 12.779], [2.084, 8.339, 17.495], [6.274, 1.947, 16.254], [10.056, 8.851, 13.869], [1.075, 4.227, 13.947], [0.726, 8.068, 12.76], [5.152, 3.71, 12.638], [2.881, 0.581, 15.926], [5.1, 2.44, 15.176], [8.692, 3.354, 12.484], [4.09, 3.411, 14.111], [8.587, 10.013, 14.26], [7.788, 4.867, 12.898], [5.958, 3.275, 17.545], [8.824, 10.305, 17.813], [10.017, 3.231, 13.893], [9.934, 8.549, 15.883], [7.634, 1.258, 18.489]]}, "run_times": ["melt and quench of 2 cells with the learned potential PET-MAD, 64 runs (164 atoms): 2,758 to 4,999 s each on 4 vCPUs (AMD EPYC, Intel Xeon).", "r²SCAN relaxation, 128 runs (164 atoms): 114 to 558 s each on 16 vCPUs (AMD EPYC, Intel Xeon).", "HSE06 single point, 4 runs (164 atoms): 427 to 525 s each on 16 vCPUs (AMD EPYC)."]}